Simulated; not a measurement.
{"film": "amorphous In–Ga–Zn oxide (In:Ga:Zn = 2:1:3)", "defect": "one H in an oxygen vacancy", "method": "Plane-wave PAW DFT in VASP 6.6.1, with the potentials In_d, Ga_d_GW, Zn, O and H, at 450 eV, in a periodic amorphous cell of about 72 metal atoms, made self-consistent at the one k-point (¼, ¼, ¼). Each run begins with a rough one in PBEsol, which in a charged cell gives a BRMIX warning, as it starts from neutral atoms. Every run is a single point at a structure that r²SCAN relaxed in our DFT code, in a cell that a learned potential had quenched. A defect's structure is a minimum from a search about one site. It needn't be the lowest there, nor its charge the stable one. The cell has one defect for about 100 O, and a uniform background cancels any charge. Its O are matched to the perfect film's by the least movement, which also names any vacant site, and a distance from the defect is from the nearest of that site and its H. r²SCAN and LAK are meta-GGAs, and HSE06 is a screened hybrid. A hyperfine coupling, as ESR or ENDOR sees it, is between the cell's one unpaired electron and a nucleus, with the atoms at rest, scalar relativity and no spin–orbit coupling. It has an isotropic (Fermi contact) part and a dipolar one, and its principal values include both. The core's polarisation is included for O, and left out for the metals. The nuclear g-factors are 5.586 for ¹H, −0.758 for ¹⁷O, 1.231 for ¹¹⁵In, 1.344 for ⁶⁹Ga and 0.350 for ⁶⁷Zn, from PySCF's table. An atom's spin is that within its own sphere, so the atoms' spins add up to less than one, and H's small sphere holds only about 37% of a neutral H atom's. The spread is the share of the atoms over which the spin lies, by the participation ratio of their spins' sizes. The pattern's standard deviation is that in field of all the ESR lines together, resolved splittings included, from the couplings of all the cell's In, Ga and H, taken as those isotopes, over all directions, at a g of 2 and in a much greater field. It isn't one line's width, and where one nucleus gives most of it, ESR may see separate lines. In, Ga and Zn count as bonded to O within 2.65, 2.35 and 2.5 Å, and to H within 2.45, 2.2 and 2.25, and H to O within 1.3.", "film's_making": "The film is modelled by 7 cubic, periodic and stoichiometric cells of 162 atoms, with no surface and no hydrogen of their own. A learned potential cooled each from a melt, at 10 K/ps from 1,900 to 700 K, at no pressure. 3 more of this film's cells were dropped for beginning to crystallise. r²SCAN relaxed the cells to zero pressure, though a cube keeps a shear stress of about 1 GPa, and aged them: it put a vacancy (neutral, and +2) or a proton at each O, or a hydride beside each metal atom, relaxed, undid that and relaxed again, and kept any form that was over 0.04 eV lower with no O–O or metal–metal bond. A wider search can still find lower ones. A sputtered or ALD film isn't made so, and its structure may differ.", "known_errors": "Such a form is almost never the stable one, and many sites have none. Of about 2,100, 99% lay over the mean of the two neighbouring charges in HSE06, and a neutral H atom by 1.7 to 3.2 eV. In eight small radicals in r²SCAN, each element's largest principal values were on average within 3% of those of PySCF with all electrons. In another, whose spin lies in a p orbital of O, r²SCAN's isotropic part there was 50% too large, and HSE06's 4%. At a Zn with spin in its d shell, the core's term that is left out can exceed the isotropic coupling. In six defects' cells in r²SCAN, four k-points moved the largest isotropic coupling by at most 3%, though in three the gap closed, so a larger cell, which wasn't tried, might not hold the electron so. LAK's and HSE06's values are at r²SCAN's structure, and would differ at their own. No second code has repeated a film.", "lab_check": "Against the largest principal values at ten nuclei, of interstitial Zn in ZnSe, H in CaF₂, muonium in MgO and the radicals ZnH, GaO and InO, HSE06's median miss was 5%, with eight within 30%, which passes our bars of 15% and three quarters. r²SCAN's was 5%, and LAK's 6%. But the only Ga and In among them, in GaO and InO, were 46 and 68% too small in HSE06, 30 and 44% in r²SCAN, and 10 and 12% in LAK. We found no measured coupling of a vacancy, or in a film.", "series": "Hyperfine couplings: single H atoms in oxygen vacancies in amorphous In–Ga–Zn oxide (In:Ga:Zn = 2:1:3)", "cell": {"name": "cell 2, site 126", "atoms_with_no_defect": "In24 Ga12 Zn36 O90", "side_Å": 12.63, "film's_density_g/cm³": 6.06}, "charge": "0", "hydrogen_is": "H on metal", "metals_about_the_vacant_site_in_the_perfect_film": "In2Zn2", "atoms_within_4_Å_of_the_defect_or_described_below,_by_their_numbers_in_this_cell,_xyz_in_Å": "the vacant site: 1.05 0.27 2.81; H 161: 0.00 0.00 0.00; Zn 65: -0.57 0.11 1.55; In 8: 1.52 -0.20 -0.93; In 10: 0.69 0.70 4.52; Zn 55: 2.39 -1.40 2.63; Zn 36: 1.83 2.15 1.35; O 143: 0.90 2.82 2.80; O 81: 1.32 2.21 -0.46; O 151: -1.37 1.85 1.28; O 119: -1.17 -1.66 1.76; O 147: -1.96 -1.77 -0.83; O 153: 1.17 -2.35 -0.98; O 77: 0.39 0.20 -2.86; Zn 57: -0.11 -2.86 0.53; O 127: 3.97 -0.19 3.13; In 12: -1.46 -0.71 -2.56; O 73: -0.86 -1.18 4.67; O 84: 2.65 1.46 5.12; O 85: 2.85 -1.04 0.70; O 76: -1.25 1.64 4.31; O 101: -1.53 1.75 -2.04; In 19: -0.71 2.97 -0.56; O 95: 1.19 -2.89 2.20; O 137: 2.70 -1.66 4.81; O 100: 3.63 1.77 1.49; Zn 46: -2.95 -1.27 0.73; Zn 64: 3.92 1.79 3.64; Zn 52: -1.01 3.03 2.89; In 9: -0.55 -2.88 3.47; O 90: 0.97 0.01 -6.10; Zn 62: -2.43 -0.20 4.11; O 105: 3.13 0.16 -2.16; O 72: -3.96 0.41 -0.22; Zn 54: 2.91 -0.35 6.29; In 3: 4.69 -0.04 1.17; In 15: 1.78 4.56 3.54; Ga 35: -2.31 2.20 5.72", "about_this_form": ["This form is a minimum in r²SCAN, but not in HSE06. Relaxing it in HSE06 in our DFT code led to another structure, with a move of 1.2 Å and a formation energy about 0.2 eV lower. All values here, HSE06's included, are at r²SCAN's structure.", "This form is a separate and much higher structure, and not the next lower charge's form with one electron fewer."], "electrons": "one more than O²⁻, OH⁻, H⁻ and H₂ need", "spin's_spread": {"r²SCAN": 0.058, "LAK": 0.054, "HSE06": 0.047}, "atom_with_the_most_spin_in_its_sphere": {"r²SCAN": "In 10", "LAK": "In 10", "HSE06": "In 10"}, "nuclei,_which_are_any_H_and_the_atoms_with_the_most_spin_or_contact_density": [{"nucleus": "¹H of atom 161", "neighbours_(and_how_many_O_each_metal_has)": "Zn at 1.66 Å (2 O), In at 1.79 Å (5 O); nearest O at 2.62 and 2.64 Å", "spin_in_s,_p_and_d": {"r²SCAN": "0.005 0.000 0.000", "LAK": "0.005 0.000 0.000", "HSE06": "0.005 0.000 0.000"}, "isotropic_coupling_MHz": {"r²SCAN": 20.2, "LAK": 18.8, "HSE06": 17.5}, "principal_values_MHz": {"r²SCAN": [18.5, 18.9, 23.0], "LAK": [17.1, 17.6, 21.6], "HSE06": [15.8, 16.2, 20.6]}}, {"nucleus": "¹¹⁵In of atom 10", "neighbours": "O at 2.15, 2.16, 2.19 and 2.44 Å; nearest metal Zn at 3.03 Å", "from_the_defect_Å": 1.8, "in_the_perfect_film": "O at 2.05, 2.07, 2.14, 2.19 and 2.35 Å; nearest metal Zn at 2.99 Å", "moved_from_there_Å": 0.3, "spin_in_s,_p_and_d": {"r²SCAN": "0.099 0.066 0.006", "LAK": "0.104 0.074 0.004", "HSE06": "0.116 0.067 0.007"}, "isotropic_coupling_MHz": {"r²SCAN": 3031, "LAK": 2971, "HSE06": 3265}, "principal_values_MHz": {"r²SCAN": [2959, 2963, 3170], "LAK": [2893, 2898, 3121], "HSE06": [3188, 3192, 3415]}}, {"nucleus": "¹⁷O of atom 73", "neighbours_(and_how_many_O_each_metal_has)": "Zn at 1.94 Å (4 O), Zn at 2.00 Å (4 O), In at 2.11 Å (5 O), In at 2.44 Å (4 O)", "from_the_defect_Å": 3.03, "in_the_perfect_film": "Zn at 1.95 Å (4 O), Zn at 2.02 Å (4 O), In at 2.14 Å (5 O), In at 2.35 Å (5 O)", "moved_from_there_Å": 0.1, "spin_in_s,_p_and_d": {"r²SCAN": "0.005 0.056 0.000", "LAK": "0.005 0.057 0.000", "HSE06": "0.005 0.055 0.000"}, "isotropic_coupling_MHz": {"r²SCAN": -39.5, "LAK": -42.0, "HSE06": -41.1}, "principal_values_MHz": {"r²SCAN": [-28.6, -28.7, -61.1], "LAK": [-31.5, -31.7, -62.8], "HSE06": [-30.0, -30.2, -63.1]}}, {"nucleus": "⁶⁷Zn of atom 65", "neighbours": "O at 1.88 and 1.94 Å; H at 1.66 Å; nearest metal Zn at 2.87 Å", "from_the_defect_Å": 1.66, "in_the_perfect_film": "O at 1.90, 1.96, 1.99 and 2.02 Å; nearest metal Zn at 2.83 Å", "moved_from_there_Å": 0.08, "spin_in_s,_p_and_d": {"r²SCAN": "0.013 0.026 0.009", "LAK": "0.011 0.026 0.011", "HSE06": "0.013 0.027 0.007"}, "isotropic_coupling_MHz": {"r²SCAN": 56.8, "LAK": 46.3, "HSE06": 56.0}, "principal_values_MHz": {"r²SCAN": [50.0, 52.9, 67.3], "LAK": [38.8, 42.1, 57.9], "HSE06": [49.5, 52.0, 66.6]}}, {"nucleus": "¹⁷O of atom 143", "neighbours_(and_how_many_O_each_metal_has)": "Zn at 1.85 Å (3 O), Zn at 1.92 Å (4 O), In at 2.09 Å (5 O)", "from_the_defect_Å": 2.56, "in_the_perfect_film": "Zn at 1.96 Å (4 O), Zn at 1.98 Å (4 O), In at 2.08 Å (5 O), In at 2.51 Å (6 O)", "moved_from_there_Å": 0.94, "spin_in_s,_p_and_d": {"r²SCAN": "0.005 0.040 0.000", "LAK": "0.005 0.042 0.000", "HSE06": "0.005 0.038 0.000"}, "isotropic_coupling_MHz": {"r²SCAN": -45.1, "LAK": -46.6, "HSE06": -45.9}, "principal_values_MHz": {"r²SCAN": [-37.0, -37.3, -60.9], "LAK": [-38.8, -38.8, -62.2], "HSE06": [-37.7, -38.3, -61.6]}}, {"nucleus": "¹¹⁵In of atom 15", "neighbours": "O at 2.06, 2.09, 2.16, 2.16 and 2.19 Å; nearest metal Zn at 2.99 Å", "from_the_defect_Å": 4.42, "in_the_perfect_film": "O at 2.05, 2.08, 2.17, 2.19 and 2.22 Å; nearest metal Zn at 2.99 Å", "moved_from_there_Å": 0.3, "spin_in_s,_p_and_d": {"r²SCAN": "0.003 0.002 0.001", "LAK": "0.003 0.002 0.001", "HSE06": "0.003 0.002 0.001"}, "isotropic_coupling_MHz": {"r²SCAN": 90.0, "LAK": 78.3, "HSE06": 80.3}, "principal_values_MHz": {"r²SCAN": [87.0, 87.6, 95.2], "LAK": [75.3, 75.8, 83.8], "HSE06": [77.4, 77.9, 85.5]}}, {"nucleus": "⁶⁹Ga of atom 35", "neighbours": "O at 1.82, 1.85, 1.85 and 1.90 Å; nearest metal Zn at 2.89 Å", "from_the_defect_Å": 4.85, "in_the_perfect_film": "O at 1.82, 1.85, 1.85 and 1.90 Å; nearest metal Zn at 2.90 Å", "moved_from_there_Å": 0.16, "spin_in_s,_p_and_d": {"r²SCAN": "0.003 0.002 0.001", "LAK": "0.002 0.002 0.001", "HSE06": "0.002 0.002 0.001"}, "isotropic_coupling_MHz": {"r²SCAN": 51.0, "LAK": 45.9, "HSE06": 45.2}, "principal_values_MHz": {"r²SCAN": [48.8, 49.2, 54.8], "LAK": [43.7, 44.0, 49.8], "HSE06": [43.0, 43.4, 49.1]}}], "ESR_pattern's_standard_deviation_mT": {"whole": {"r²SCAN": 311.4, "LAK": 305.2, "HSE06": 335.3}, "without_the_nucleus_that_adds_most": {"r²SCAN": 11.2, "LAK": 9.7, "HSE06": 9.9}}, "run_times": ["r²SCAN single point with spin, and hyperfine couplings, in VASP (162 atoms): 1,742 s on 16 vCPUs (AMD EPYC).", "LAK single point with spin, and hyperfine couplings, in VASP (162 atoms): 2,029 s on 16 vCPUs (AMD EPYC).", "HSE06 single point with spin, and hyperfine couplings, in VASP (162 atoms): 2,504 s on 32 vCPUs (Intel Xeon)."]}